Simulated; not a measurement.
{"formula": "BaYAg10", "space_group": "Pmmm", "property": "Bader charges", "method": {"name": "r²SCAN, with Bader's analysis of the density", "program": "our DFT code", "known_error": "In our tests on over 100 crystals, our DFT code's and VASP's mean charges of an element differed by 0.01 e in the median, and by about 0.3 e at most, in perchlorates, where our DFT code's match a calculation with all the electrons."}, "notes": ["Sites are numbered by element in the order of the structure's list, and are given only where an element's atoms differ by 0.05 e or more.", "A Bader charge is not an oxidation state: in a salt it's usually smaller, and in an alloy it also counts how the atoms share the space.", "Our own script averages the atoms' charges, and gives any maximum of the density on a bond between two like atoms of a non-metal or metalloid to those atoms.", "Electrons between the atoms, as in an electride, count as an atom's unless the density has a maximum there."], "values": {"mean_charges_e": {"Ba": 1.29, "Y": 1.77, "Ag": -0.31}, "charges_of_unlike_sites_e": {"Ag1": -0.25, "Ag2": -0.29, "Ag3": -0.36, "Ag4": -0.36, "Ag5": -0.27}, "mean_basin_volumes_Å3": {"Ba": 27.0, "Y": 18.6, "Ag": 21.2}}, "structure": {"cell": {"a": 4.624, "b": 5.662, "c": 9.843}, "sites": [["Ba", "1a", 0, 0, 0], ["Y", "1g", 0, 0.5, 0.5], ["Ag", "1d", 0.5, 0, 0.5], ["Ag", "1f", 0.5, 0.5, 0], ["Ag", "2q", 0, 0, 0.3439], ["Ag", "2r", 0, 0.5, 0.183], ["Ag", "4v", 0.5, 0.2559, 0.2607]], "relaxed_in": "r²SCAN", "starting_structure": "a calculated one from the Alexandria database"}, "ground_state": {"method": "r²SCAN", "program": "our DFT code", "energy_above_hull_meV_per_atom": 46, "magnetic_order": "none"}, "run_times": {"this_property": ["Our DFT code, r²SCAN single point with Bader charges (12 atoms, 336 k-points): 72 s on 4 vCPUs (Intel Xeon)."]}}